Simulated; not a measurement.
{"material": "A free film of non-polar orthorhombic (Pbcn) Hf0.5Zr0.5O2 with (010) faces, 6 layers of cations thick, at its crystal's own lattice, bare", "series": ["A free film of Hf0.5Zr0.5O2, about 1.5 nm thick, at its crystal's own lattice, bare. What changes is the phase and its face.", "A free film of Hf0.5Zr0.5O2 with faces that come from the fluorite cube's {100}, 6 layers of cations thick, at its crystal's own lattice, bare. What changes is the phase and its face.", "A free film of a compound in the phase non-polar orthorhombic (Pbcn) with (010) faces, 6 layers of cations thick, at its crystal's own lattice, bare. What changes is the compound.", "A free film of non-polar orthorhombic (Pbcn) Hf0.5Zr0.5O2 with (010) faces, at its crystal's own lattice, bare. What changes is the thickness.", "A free film of non-polar orthorhombic (Pbcn) Hf0.5Zr0.5O2 with (010) faces, 6 layers of cations thick, at its crystal's own lattice, with both faces ended alike. What changes is the ending."], "method": "Plane-wave PAW DFT in VASP 6.6.1, with static nuclei and a 600 eV cutoff, on a neutral periodic film of Hf6Zr6O24 with 14 Å of vacuum and a dipole correction. It was cut from the crystal's r²SCAN+rVV10 structure (indexed on a cell of 4.949, 5.694 and 5.209 Å at 90.0°, 90.0° and 90.0°), with a face of 4.949 × 5.209 Å at 90.0°. Hf and Zr fill alternate planes, which cross the film. Energies are on a 2×2 k-mesh that is shifted off Γ. Levels are on a 2×2 one with Γ, which can miss a band's edge, and so are HSE06's energies, as differences from r²SCAN+rVV10's. One-shot HSE06 is HSE06's energy and levels on r²SCAN+rVV10's orbitals, without self-consistency. There is no vibrational energy, substrate or electrode. The learned potential PET-MAD, with an electrostatic term of ours, relaxed 596 arrangements of a face on 2 cuts between the layers of cations, with the inside held, and then 14 whole films. It also relaxed 2 starts made from the forms that like films take at another thickness or strain, in a smaller cell or in a like compound, or from its own with Hf and Zr exchanged. With steps from PET-MAD, r²SCAN+rVV10 relaxed 3 structures, and this is the lowest that keeps the phase. The others ended +0.10 and -0.27 eV from it. No larger cell was searched, and no other phase unless this film or a like one fell into it. Every atom was free, with no symmetry. The other functionals' values are single points on that structure and on its crystal's. By our own marks, a film keeps its phase if at most a twentieth of its middle layers' bonds break, as few are new, and as vectors they lie within 0.35 Å of the crystal's on average. A bond that moves by over 1.2 Å counts as broken.", "known_errors": ["r²SCAN+rVV10's bare surface energies, as means over Wulff shapes, against 17 measured on oxides, nearly all by calorimetry on powders: 28% off on average (our mark is 25%), and 7 are too large in size; the changes between them are 79% off (mark 50%), and 37 of 49 go the right way. This missed our marks. The measurements disagree too: monoclinic ZrO2 has 3.45 J/m² by its heat of solution (Radha et al., 2009), and 1.93 by that of adsorbing water (Drazin and Castro, 2015).", "r²SCAN+rVV10's shifts of the outer atoms, against 18 from diffraction on TiO2, Al2O3, MgO and ZnO: 64% off on average (our mark is 40%), and 12 are too large in size; 16 of 18 have the right sign. This missed our marks.", "The crystals' ionisation energies in HSE06, one-shot or self-consistent, against 9 from photoemission on oxides and GaN: 7% off on average (our mark is 10%), and 3 are too large in size; the changes between them are 71% off (mark 50%), and 24 of 27 go the right way. This missed our marks.", "A search with twice the effort, from another seed, found a lower form, by over 0.02 J/m², in 0 of 40 bare films that keep their phase. The largest gain was 0.00 J/m², or 0% of their mean surface energy.", "The records give the forms so found, but a film with no such start may have missed as much.", "In PBEsol, Quantum ESPRESSO's energies for each area differ from VASP's by 1.1% on average, in 82 of our bare films.", "On average over the 306 of our bare Hf0.5Zr0.5O2 films that had both, one-shot HSE06 differs from self-consistent HSE06 by 0.2% in the energy for each area, +0.05 eV (+0.6%) in the ionisation energy and +0.13 eV (+2.4%) in the gap."], "doubts": ["Some of these results are doubtful; see the notes after them."], "thickness_at_the_crystal's_density_nm": 1.71, "r²SCAN+rVV10_phase": "Of the 36 bonds that its middle has as cut, it has broken 0, and it has made 0 new. As vectors they lie 0.03 Å from the crystal's. The coordination there is 5.8. So it keeps its phase. It is only metastable, as another film that was found lies 0.27 eV a cell (22 meV per cation) lower in r²SCAN+rVV10, at the same lattice. Of the 36 bonds that that one's middle has as cut, it has broken 0, and it has made 6 new. As vectors they lie 0.36 Å from the crystal's. The coordination there is 6.5. So it has left its phase, as it was cut. Of the compound's crystals that we calculated, each turned and strained to fit, the nearest to its middle is monoclinic (P2₁/c), with the atoms a root-mean-square 0.25 Å off, and the next is non-polar orthorhombic (Pbcn), at 0.29 Å. That is no close fit.", "energies": {"about": "The film's energy over that of its crystal, for the area of its two faces, so it's their mean.", "surface_energy_J_per_m2": {"r²SCAN+rVV10": 1.626, "r²SCAN": 1.423, "PBEsol": 1.324, "LDA": 1.526, "one-shot HSE06": 1.328, "HSE06": 1.325, "spread_as_percent_of_the_main_value": 19}, "the_compound's_usual_phase": "monoclinic (P2₁/c)", "the_film's_energy_over_that_phase's_crystal_meV_per_cation": {"r²SCAN+rVV10": 568.0, "r²SCAN": 489.1, "PBEsol": 501.1, "LDA": 603.7, "one-shot HSE06": 438.3, "HSE06": 439.3}, "its_own_crystal's_part_of_that_meV_per_cation": {"r²SCAN+rVV10": 131.9, "r²SCAN": 107.4, "PBEsol": 146.2, "LDA": 194.4, "one-shot HSE06": 82.2, "HSE06": 84.1}}, "r²SCAN+rVV10_stress": {"about": "The film's stress beyond its crystal's, as the mean of its two faces. It's positive where a face would shrink, and x is along the cell's first axis.", "surface_stress_N_per_m": {"xx": 1.01, "yy": 3.26, "xy": 4.79}}, "levels_eV": {"the_top's_vacuum_over_the_bottom's": {"r²SCAN+rVV10": 0.32, "r²SCAN": 0.32, "PBEsol": 0.3, "LDA": 0.28, "HSE06": 0.31}, "about_the_edges": "Against the vacuum beside each face. The film's own edges are its last filled and first empty levels, wherever in the film they lie. The crystal's edges are those of the bulk, placed by the mean potential at the middle layers' cations, so they leave out surface states and confinement.", "the_film's_own_edges": {"r²SCAN+rVV10": {"top": {"ionisation_energy": 7.26, "electron_affinity": 3.4}, "bottom": {"ionisation_energy": 6.94, "electron_affinity": 3.08}, "gap": 3.86}, "one-shot HSE06": {"top": {"ionisation_energy": 8.04, "electron_affinity": 2.93}, "bottom": {"ionisation_energy": 7.71, "electron_affinity": 2.61}, "gap": 5.1}, "HSE06": {"top": {"ionisation_energy": 7.98, "electron_affinity": 2.99}, "bottom": {"ionisation_energy": 7.67, "electron_affinity": 2.67}, "gap": 4.99}}, "the_crystal's_edges": {"r²SCAN+rVV10": {"top": {"ionisation_energy": 8.03, "electron_affinity": 2.83}, "bottom": {"ionisation_energy": 7.7, "electron_affinity": 2.51}, "gap": 5.19}, "one-shot HSE06": {"top": {"ionisation_energy": 8.79, "electron_affinity": 2.37}, "bottom": {"ionisation_energy": 8.46, "electron_affinity": 2.05}, "gap": 6.42}, "HSE06": {"top": {"ionisation_energy": 8.76, "electron_affinity": 2.45}, "bottom": {"ionisation_energy": 8.45, "electron_affinity": 2.14}, "gap": 6.31}}}, "r²SCAN+rVV10_structure": {"about": "Coordinations are Hoppe's effective ones, with their weighted bond lengths. An anion's charge is Bader's, with its hydrogens'. A face's anions are those down to 1.2 Å under its outer layer of cations. As cut, each layer has cations at more than one height, and the spacings are between the layers' mean heights, not between single planes.", "space_group_within_0.05_A": "P2", "its_cut_leaves_two_like_faces": true, "the_crystal": {"coordination": 5.8, "bond_A": 2.089, "bader_charge_e": 2.68, "anions": ["8 O on 3 cations at 2.10 Å, -1.34 e"]}, "layers_of_cations_from_the_top": {"coordination": [4.7, 5.7, 5.8, 5.8, 5.7, 4.7], "bond_A": [2.042, 2.087, 2.089, 2.089, 2.087, 2.044], "bader_charge_e": [2.6, 2.67, 2.68, 2.68, 2.67, 2.6]}, "spacings_between_them_A": [2.794, 2.833, 2.834, 2.826, 2.771], "their_changes_from_the_crystal's_percent": [-1.9, -0.5, -0.5, -0.7, -2.7], "each_face's_anions_and_any_foreign_ones_inside": {"top": ["2 O on 2 cations at 2.02 Å, -1.28 e", "2 O on 3 cations at 2.09 Å, -1.32 e"], "bottom": ["2 O on 2 cations at 2.02 Å, -1.27 e", "2 O on 3 cations at 2.08 Å, -1.32 e"]}, "cell_A": [[4.949, 0.0, 0.0], [0.0, 5.209, 0.0], [0.0, 0.0, 29.8]], "fractional_positions": {"O": "0.2471 0.5280 0.7655; 0.7520 0.9683 0.7654; 0.2690 0.0550 0.7083; 0.7293 0.4405 0.7082; 0.2675 0.5638 0.6715; 0.7302 0.9309 0.6714; 0.2244 0.0660 0.6139; 0.7740 0.4277 0.6139; 0.2291 0.5693 0.5763; 0.7700 0.9239 0.5762; 0.2738 0.0662 0.5188; 0.7245 0.4262 0.5188; 0.2697 0.5688 0.4811; 0.7282 0.9233 0.4810; 0.2261 0.0646 0.4234; 0.7726 0.4273 0.4234; 0.2292 0.5662 0.3864; 0.7701 0.9256 0.3863; 0.2664 0.0541 0.3279; 0.7324 0.4375 0.3279; 0.2690 0.5507 0.2928; 0.7297 0.9408 0.2928; 0.2421 0.0190 0.2345; 0.7570 0.4728 0.2345", "Zr": "0.9996 0.2484 0.7433; 0.4989 0.2476 0.6534; 0.9995 0.2468 0.5591; 0.4992 0.2463 0.4639; 0.9997 0.2461 0.3679; 0.4997 0.2461 0.2697", "Hf": "0.4995 0.7480 0.7289; 0.9989 0.7470 0.6313; 0.4994 0.7464 0.5355; 0.9992 0.7461 0.4405; 0.4995 0.7460 0.3467; 0.9996 0.7459 0.2589"}}, "notes_on_the_results": {"doubts": ["No barrier towards the lower film was calculated, so this one may only rest on a shoulder on the way there."]}, "run_times": ["a crystal's r²SCAN+rVV10 relaxation in VASP, with steps from PET-MAD, 5 runs (12 to 24 atoms): 246 to 776 s each on 16 vCPUs (AMD EPYC, Intel Xeon).", "a search of the faces with the learned potential PET-MAD, 2 runs (36 atoms): 262 to 772 s each on 16 vCPUs (Intel Xeon).", "a film's r²SCAN+rVV10 relaxation in VASP, with steps from PET-MAD, 3 runs (36 atoms): 524 to 695 s each on 16 vCPUs (AMD EPYC, Intel Xeon).", "relaxations with the learned potential PET-MAD (36 atoms): 69 s on 8 vCPUs (AMD EPYC).", "a film's single points in VASP, in r²SCAN+rVV10, r²SCAN, PBEsol and the LDA, with Bader's charges by critic2 (36 atoms): 601 s on 16 vCPUs (AMD EPYC).", "a film's one-shot HSE06 single point in VASP, after one in r²SCAN+rVV10 (36 atoms): 423 s on 16 vCPUs (AMD EPYC).", "a film's HSE06 single point in VASP, after one in r²SCAN+rVV10 (36 atoms): 5,115 s on 32 vCPUs (AMD EPYC).", "a crystal's single points in VASP, in r²SCAN+rVV10, r²SCAN, PBEsol and the LDA, with Bader's charges by critic2 (12 atoms): 136 s on 8 vCPUs (Intel Xeon).", "a crystal's one-shot HSE06 single point in VASP, after one in r²SCAN+rVV10, 3 runs (12 atoms): 123 to 210 s each on 8 vCPUs (AMD EPYC).", "a crystal's HSE06 single point in VASP, after one in r²SCAN+rVV10 (12 atoms): 802 s on 16 vCPUs (AMD EPYC).", "a crystal's single points in VASP, in r²SCAN+rVV10, r²SCAN, PBEsol and the LDA, with Bader's charges by critic2, 2 runs (12 atoms): 199 to 322 s each on 16 vCPUs (AMD EPYC, Intel Xeon).", "a crystal's HSE06 single point in VASP, after one in r²SCAN+rVV10, 2 runs (12 atoms): 631 to 929 s each on 32 vCPUs (AMD EPYC, Intel Xeon)."]}